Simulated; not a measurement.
{"formula": "Ba2Pd4Sb3P", "space_group": "P-4m2", "property": "Mössbauer parameters", "of": {"nucleus": "121Sb"}, "method": {"name": "r²SCAN", "program": "dft", "known_error": "In our tests its isomer shifts missed 16 measured ones by 0.5 mm/s on average, and its quadrupole couplings missed 83 measured ones of various elements, three of them Sb's, by 10% in the median."}, "notes": ["The parameters are for atoms at rest. Velocities are for the γ ray of 37.13 keV. The coupling is eQVzz, for the ground level's tabulated quadrupole moment Q of −543 mb (Stone, IAEA, INDC(NDS)-0833, 2021). A site's number counts its element's sites in the structure's order.", "The isomer shift is against InSb, from the density at the nucleus by a straight line that is fitted to the measured shifts of 16 sites. In our tests that line put InSb itself at +0.47 mm/s, and not at zero. How well it ranks similar crystals hasn't been tested.", "Spin–orbit coupling is left out, which can move the gradients at and beside Sb. In our tests it moved some heavy elements' by next to nothing, and Bi's in Bi₂Se₃ by over half."], "structure": {"cell": {"a": 4.703, "c": 10.589}, "sites": [["Ba", "2g", 0, 0.5, 0.256], ["Pd", "1a", 0, 0, 0], ["Pd", "1b", 0.5, 0.5, 0], ["Pd", "2g", 0, 0.5, 0.6103], ["Sb", "1c", 0.5, 0.5, 0.5], ["Sb", "2g", 0, 0.5, 0.8721], ["P", "1d", 0, 0, 0.5]], "relaxed_in": "r²SCAN", "starting_structure": "a calculated one from the Alexandria database"}, "values": {"sites": {"Sb1": {"isomer_shift_mm_per_s": -0.38, "quadrupole_coupling_mm_per_s": 10.43, "Vzz_1e21_V_per_m2": -23.8, "asymmetry": 0, "Vzz_axis": "along c"}, "Sb2": {"isomer_shift_mm_per_s": 0.89, "quadrupole_coupling_mm_per_s": -2.79, "Vzz_1e21_V_per_m2": 6.36, "asymmetry": 0.29, "Vzz_axis": "along c (towards a neighbouring Pd)"}}, "mean_isomer_shift_mm_per_s": 0.46}, "ground_state": {"method": "r²SCAN", "program": "dft", "energy_above_hull_meV_per_atom": 50, "magnetic_order": "none"}, "notes_on_the_results": {"notes": ["By Löwdin's projections, Sb1's valence shell holds 1.57 s and 3.31 p electrons, of which the p orbital along the axis of Vzz holds 1.26 electrons, and the two across it 1.02 each on average; Sb2's valence shell holds 1.54 s and 3.51 p electrons, of which the p orbital along the axis of Vzz holds 1.13 electrons, and the two across it 1.19 each on average. These counts move charge from anions to cations, so they compare only between sites with like neighbours, and to about 0.03 electron. In our tests such counts followed large changes of a gradient, but not always those of about 10%. In a few test crystals an s electron was worth about −19 mm/s of shift, and a p electron +1."]}, "run_times": {"this_property": ["r²SCAN single point with electric field gradients (10 atoms, 1,690 k-points): 20 s on 16 vCPUs (AMD EPYC).", "r²SCAN single point with electric field gradients (10 atoms, 784 k-points): 61 s on 4 vCPUs (AMD EPYC).", "r²SCAN single point (10 atoms, 384 k-points): 49 s on 4 vCPUs (AMD EPYC).", "Together these used 13 vCPU-minutes."]}}